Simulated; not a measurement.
{"formula": "Ru3PtAl4", "space_group": "R-3m", "property": "Mössbauer parameters", "of": {"nucleus": "99Ru"}, "method": {"name": "r²SCAN", "program": "dft", "known_error": "In our tests its isomer shifts missed 11 measured ones by 0.06 mm/s on average, of a range of 1.9."}, "notes": ["The parameters are for atoms at rest. Velocities are for the γ ray of 89.4 keV. The coupling is eQVzz, for the excited level's tabulated quadrupole moment Q of +231 mb (Stone, IAEA, INDC(NDS)-0833, 2021). A site's number counts its element's sites in the structure's order.", "The isomer shift is against Ru metal, from the density at the nucleus by a straight line that is fitted to the measured shifts of 11 sites. Four of those are complex ions, which we calculated in salts of our own choice. We haven't compared this nucleus's calculated couplings with measured ones.", "Spin–orbit coupling is left out, which can move the gradients at and beside Pt. In our tests it moved some heavy elements' by next to nothing, and Bi's in Bi₂Se₃ by over half."], "caution": "The crystal's structure or ground state is in some doubt; see the notes after the results.", "values": {"sites": {"Ru1": {"isomer_shift_mm_per_s": -0.42, "quadrupole_coupling_mm_per_s": -0.06, "Vzz_1e21_V_per_m2": -0.8, "asymmetry": 0, "Vzz_axis": "along c (towards a neighbouring Al)"}, "Ru2": {"isomer_shift_mm_per_s": -0.48, "quadrupole_coupling_mm_per_s": -0.01, "Vzz_1e21_V_per_m2": -0.074, "asymmetry": 0, "Vzz_axis": "along c (towards a neighbouring Al)"}}, "mean_isomer_shift_mm_per_s": -0.46}, "structure": {"cell": {"a": 4.227, "c": 20.742}, "sites": [["Ru", "3a", 0, 0, 0], ["Ru", "6c", 0, 0, 0.2474], ["Pt", "3b", 0, 0, 0.5], ["Al", "6c", 0, 0, 0.1218], ["Al", "6c", 0, 0, 0.3719]], "relaxed_in": "r²SCAN", "starting_structure": "a guess, made by putting other elements into another crystal's structure, and relaxing or resizing it with learned potentials"}, "ground_state": {"method": "r²SCAN", "program": "dft", "energy_above_hull_meV_per_atom": 0, "magnetic_order": "none"}, "notes_on_the_results": {"notes": ["By Löwdin's projections, Ru1's d orbitals hold 7.67 electrons, and dxy + dx²−y² − (dxz + dyz)/2 − dz² is +0.02, with z along the axis of Vzz; Ru2's d orbitals hold 7.68 electrons, and dxy + dx²−y² − (dxz + dyz)/2 − dz² is 0.00, with z along the axis of Vzz. These counts move charge from anions to cations, so they compare only between sites with like neighbours, and to about 0.03 electron. A positive imbalance makes Vzz more positive, but uneven p orbitals, which aren't counted, often outweigh it.", "The remaining notes are on the crystal's structure and ground state.", "Learned potentials relaxed some other structures of this formula and put them higher, and DFT didn't calculate them, so one may still be lower."]}, "run_times": {"this_property": ["r²SCAN single point with electric field gradients (8 atoms, 4,000 k-points): 12 s on 16 vCPUs (AMD EPYC).", "r²SCAN single point with electric field gradients (8 atoms, 1,728 k-points): 20 s on 4 vCPUs (AMD EPYC).", "r²SCAN single point (8 atoms, 864 k-points): 17 s on 4 vCPUs (AMD EPYC).", "Together these used 5.7 vCPU-minutes."]}}